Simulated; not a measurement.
{"formula": "MnFe3Al2", "space_group": "Cmmm", "property": "magnetic moments under pressure", "method": {"name": "r²SCAN, from cells of slightly less and more volume with the shape and atoms relaxed, at 0 K", "program": "dft", "known_error": "In our tests of r²SCAN on three strongly magnetic metals, the net moment's fall with pressure was within 12% of the measured one in two of them, but three times too small in YFe₂, and in 29 crystals whose d ln m/d ln V was 1 or more, another meta-GGA found no magnetic order in half, and typically differed by a factor of two in the rest."}, "notes": ["The remaining notes are on the crystal's structure and ground state.", "r²SCAN puts the magnetic metals Cr, Fe and Co too low in energy beside many of their compounds, so one that has been made can seem unstable, most of all where that element is among its competing phases.", "r²SCAN can give a metal moments that are too large, or that the real one lacks, and can choose the wrong order."], "caution": "The crystal's structure or ground state is in some doubt; see the notes after the results.", "values": {"log_moment_slope_with_log_volume": 0.95, "hydrostatic_bulk_modulus_GPa": 127}, "structure": {"cell": {"a": 3.451, "b": 11.605, "c": 3.796}, "sites": [["Mn", "2a", 0, 0, 0], ["Fe", "2c", 0.5, 0, 0.5], ["Fe", "4j", 0, 0.1669, 0.5], ["Al", "4i", 0, 0.3385, 0]], "relaxed_in": "r²SCAN", "starting_structure": "a calculated one from the Alexandria database"}, "ground_state": {"method": "r²SCAN", "program": "dft", "energy_above_hull_meV_per_atom": 66, "magnetic_order": "ferromagnetic"}, "notes_on_the_results": {"notes": ["With 2% less and more volume (steps of 0.02 in ln V), and the shape and atoms relaxed, in the same magnetic order, the pressure changes by +2.73 and −2.36 GPa, which is a bulk modulus of 127 GPa. Each 1% of volume changes a by 0.42%, b by 0.28% and c by 0.30%.", "The integral of the spin density's size, which is 1.94 μB per atom, changes by −1.80% when squeezed and by +1.99% when stretched, so d ln m/d ln V is 0.95. The net moment changes by −0.160 and +0.186 μB per formula unit.", "The remaining notes are on the crystal's structure and ground state.", "The crystal's relaxation moved far from the starting structure."]}, "run_times": {"this_property": ["r²SCAN relaxation in a fixed cell, 8 runs (6 atoms, 1,200 k-points, spin-polarised): from 10 s (1 step) to 29 s (3 steps) on 16 vCPUs (AMD EPYC), summing to 2.2 min."]}}